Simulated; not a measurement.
{"formula": "CaSnS2F", "space_group": "P4/nmm", "property": "Seebeck coefficient against doping and temperature", "of": {"carriers": "electrons"}, "method": {"name": "Boltzmann equation at a constant relaxation time, on r²SCAN's bands with spin–orbit coupling and without rVV10", "program": "The DFT code and BoltzTraP2 26.3.1", "known_error": "In our tests on six undoped semimetals at 300 K, it had the wrong sign in four, and missed the measured coefficients by 9 to 177 μV/K. In later tests with the DFT code on ScAs and WSi₂, whose bands overlap by over 1 eV, it had the right signs, and missed their small coefficients by up to 7 μV/K. Our only test on a doped crystal whose bands overlap by over 0.1 eV in r²SCAN was Cu₃SbSe₄, which is really a semiconductor, and there it missed measured coefficients by up to 340 μV/K. Our checks add no k-points between the lines that a note describes, so a value can occasionally be off by several times what they show, above all where many bands cross near an edge, as in a supercell."}, "notes": ["Each mass is that of one parabolic band with as many electrons and the same conductivity or Seebeck coefficient. Those are of the electrons alone, and count the undoped crystal's own among them. The Seebeck mass is null where no such band was found.", "While one sign of carrier conducts, the coefficient depends on how the relaxation time changes with energy, and not on its length. The second set of values has scattering in proportion to the density of states, which in doped crystals missed measurements by more, nearly always falling short, and sometimes had the wrong sign. Among undoped semimetals it had the measured sign in CoSi, NbP, NbAs, TaAs and ScAs, but on r²SCAN's bands not in Fe₂VAl.", "Doping only moves the Fermi level in the static crystal's bands, which is crude at 10²¹ per cm³. Phonon drag and polarons are left out, and whether the crystal can be so doped or so heated isn't calculated."], "caution": "Some of these results are doubtful; see the notes after them.", "values": {"net_doping_per_cm3": [1e+18, 1e+19, 1e+20, 1e+21], "seebeck_coefficient_microvolt_per_K": {"300 K": [-3, -3, -3, -2], "600 K": [-6, -6, -5, -3], "900 K": [-8, -8, -8, -4]}, "seebeck_coefficient_with_scattering_by_density_of_states_microvolt_per_K": {"300 K": [-1, -1, -1, 1], "600 K": [-1, -1, -1, 3], "900 K": [-1, -1, -1, 5]}, "seebeck_coefficient_by_axis_microvolt_per_K": {"a": {"300 K": [-3, -3, -3, -2], "600 K": [-6, -6, -5, -3], "900 K": [-8, -8, -8, -4]}, "c": {"300 K": [-2, -2, -2, -4], "600 K": [-3, -3, -4, -9], "900 K": [-3, -4, -5, -15]}}, "conductivity_over_relaxation_time_1e18_per_ohm_m_s": {"300 K": [360, 360, 360, 370], "600 K": [360, 360, 360, 370], "900 K": [350, 350, 360, 370]}, "conductivity_over_relaxation_time_by_axis_1e18_per_ohm_m_s": {"a": {"300 K": [530, 530, 540, 560], "600 K": [530, 530, 540, 560], "900 K": [530, 530, 530, 560]}, "c": {"300 K": [0.13, 0.13, 0.13, 0.14], "600 K": [0.13, 0.13, 0.13, 0.14], "900 K": [0.14, 0.14, 0.14, 0.15]}}, "undoped_seebeck_coefficient_microvolt_per_K": {"300 K": -3, "600 K": -6, "900 K": -8}, "undoped_seebeck_coefficient_with_scattering_by_density_of_states_microvolt_per_K": {"300 K": -1, "600 K": -1, "900 K": -1}, "undoped_seebeck_coefficient_by_axis_microvolt_per_K": {"a": {"300 K": -3, "600 K": -6, "900 K": -8}, "c": {"300 K": -2, "600 K": -3, "900 K": -3}}, "undoped_conductivity_over_relaxation_time_1e18_per_ohm_m_s": {"300 K": 360, "600 K": 360, "900 K": 350}, "undoped_conductivity_over_relaxation_time_by_axis_1e18_per_ohm_m_s": {"a": {"300 K": 530, "600 K": 530, "900 K": 530}, "c": {"300 K": 0.13, "600 K": 0.13, "900 K": 0.14}}, "undoped_carriers_of_each_sign_per_cm3": {"300 K": 4.8e+21, "600 K": 4.8e+21, "900 K": 4.8e+21}, "fermi_level_above_the_conduction_band_bottom_eV": {"300 K": [1.54, 1.55, 1.56, 1.7], "600 K": [1.54, 1.54, 1.56, 1.7], "900 K": [1.54, 1.54, 1.56, 1.69]}, "conductivity_mass_in_electron_masses": {"300 K": [0.79, 0.79, 0.79, 0.82], "600 K": [0.79, 0.79, 0.79, 0.82], "900 K": [0.79, 0.79, 0.8, 0.83]}, "seebeck_mass_in_electron_masses": {"300 K": [null, null, null, null], "600 K": [0.31, 0.31, 0.3, null], "900 K": [0.3, 0.3, 0.29, 0.18]}, "highest_power_factor_over_relaxation_time_1e10_W_per_m_K2_s": {"300 K": null, "600 K": 1.1, "900 K": 2.4}, "doping_at_that_power_factor_per_cm3": {"300 K": null, "600 K": 1e+17, "900 K": 1e+17}, "seebeck_coefficient_at_that_power_factor_microvolt_per_K": {"300 K": null, "600 K": -6, "900 K": -8}, "overlap_of_these_bands_eV": 3.4}, "structure": {"origin_choice": 2, "cell": {"a": 3.761, "c": 14.019}, "sites": [["Ca", "2c", 0.25, 0.25, 0.0967], ["Sn", "2c", 0.25, 0.25, 0.6426], ["S", "2c", 0.25, 0.25, 0.396], ["S", "2c", 0.25, 0.25, 0.814], ["F", "2a", 0.75, 0.25, 0]], "relaxed_in": "r²SCAN+rVV10", "starting_structure": "a calculated one from the Alexandria database"}, "ground_state": {"method": "r²SCAN+rVV10", "program": "dft", "energy_above_hull_meV_per_atom": 45, "magnetic_order": "none"}, "notes_on_the_results": {"notes": ["The undoped crystal's own electrons and holes change the coefficient by 10 μV/K or more up to 10²¹ per cm³ at 300 K, up to 10²¹ at 600 K and up to 10²¹ at 900 K, and the second set's often at heavier doping and lower temperature too. Those values hang on the overlap, and on giving electrons and holes the same relaxation time. r²SCAN can close a real gap.", "The bands have an overlap of 3.40 eV, against an overlap of 3.43 eV without spin–orbit coupling. A narrow gap or an overlap can change much with the method, and these results with it.", "The sums count the calculated bands' states within 1.2 eV of the band edges, with BoltzTraP2's limit on the Fermi function's argument (fd._FD_XMAX) set to 60. For the second set, our script finds the mean squared velocity at each energy in bins of 0.005 meV, on up to eight randomly shifted k-meshes.", "BoltzTraP2 interpolated the bands from 1,494 k-points that symmetry leaves distinct, and misses further points in and around the overlap by about 3 meV. The crystal's lattice planes lie up to 14.0 Å apart, so each k-point near a band edge was put on a line of 16 across the zone, at right angles to those planes. As a check, the sums were repeated with lines of half as many, and with a Fourier series that is smoother from one line to the next, and on a coarser mesh of the interpolated bands, each time with other random shifts. That changes the given tables of Seebeck coefficients and conductivities by 2% or less, with a coefficient's size taken as at least 86 μV/K and at most 500. Any that it changes by over 5%, or doesn't give, is null, as is an axis's coefficient wherever its conductivity is. So is any mass or power factor that rests on one, or itself changes by over 10%, or whose best doping isn't settled.", "If the real crystal has a gap, even HSE06 may leave it too narrow or closed, since the structure was relaxed without one, which can move the bonds that set it.", "The undoped values hang on the overlap, and the coefficient above all on the assumption that electrons and holes have the same relaxation time.", "The values without an axis are for grains of all orientations side by side. It can conduct under 5% as well along c as it does at best, so the coefficient there is of little use, and a few carriers of the other sign can set it.", "The highest power factor is sought among the dopings of 10¹⁷ to 10²¹ per cm³ that give the coefficient the carriers' own sign, and leave the Fermi level within 0.5 eV of the overlap. At 600 and 900 K it is still rising at one of those limits. At 600 and 900 K its coefficient is under 100 μV/K in size, so the carriers' own conduction of heat would leave a poor thermoelectric."]}, "run_times": {"this_property": ["r²SCAN single point, 2 runs (10 atoms): 9 s (50 k-points) and 20 s (484 k-points) on 4 vCPUs (AMD EPYC).", "r²SCAN single point with band energies (10 atoms, 256 k-points, bands at 130 k-points): 12 s on 16 vCPUs (AMD EPYC).", "r²SCAN+SOC single point with band energies, 4 runs (10 atoms, 256 k-points): from 22 s (bands at 257 k-points) to 71 s (bands at 154 k-points) on 16 vCPUs (Intel Xeon), summing to 3.0 min.", "r²SCAN+SOC single point with band energies, 4 runs (10 atoms, 256 k-points, bands at 205 k-points): 41 to 89 s each on 16 vCPUs (Intel Xeon), summing to 3.6 min.", "BoltzTraP2, band interpolation and Boltzmann transport, 4 runs (10 atoms, 12 bands): from 37 s (981 irreducible k-points) to 85 s (1,494 irreducible k-points) on 4 vCPUs (AMD EPYC), summing to 3.7 min.", "Together these used 2.1 vCPU-hours."]}}